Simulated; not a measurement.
{"formula": "CsFeS2", "space_group": "Immm", "property": "magnetic ordering temperature, exchange couplings and magnons", "method": {"name": "r²SCAN linear response, with a classical Monte Carlo", "program": "The DFT code and UppASD 6.0.2"}, "notes": ["These values belong to the calculated collinear order, which may well not be the real one, and another order would have others.", "The spins are turned slightly, with all the electrons free to relax, and the energy is mapped on E = −Σ J e·e over pairs of unit vectors, so a positive J favours parallel spins.", "The model leaves out anisotropy, which can hold a collinear order against a small gain.", "The Curie–Weiss temperature is much rougher than an ordering temperature, and can have the wrong sign where couplings compete.", "A coupling's neighbours are the number of such pairs that an atom of its first site has, on average.", "With the same couplings, quantum spins S would have mean-field and Curie–Weiss temperatures (S + 1)/S times as large as these classical ones.", "The remaining notes are on the crystal's structure and ground state.", "Without a U, the gap in r²SCAN+rVV10 of a compound with moments on an open d shell can be several times too narrow.", "r²SCAN+rVV10 can choose the wrong magnetic order, or give one to a crystal that really has none."], "caution": "Some of these results are doubtful; see the notes after them.", "structure": {"cell": {"a": 5.436, "b": 7.103, "c": 11.737}, "sites": [["Cs", "4i", 0, 0, 0.3305], ["Fe", "4e", 0.2486, 0, 0], ["S", "4g", 0, 0.2485, 0], ["S", "4j", 0.5, 0, 0.1504]], "relaxed_in": "r²SCAN+rVV10", "starting_structure": "a measured one from the Crystallography Open Database"}, "values": {"neel_temperature_K": null, "mean_field_temperature_K": 1940, "curie_weiss_temperature_K": -2260, "model_keeps_the_order": false, "magnon_bandwidth_meV": null, "mean_spins_with_what_they_induce_μB": {"Fe": 4.13}, "chief_couplings": [{"pair": "Fe–Fe", "distance_Å": 2.7, "neighbours": 1, "spins": "opposed", "J_meV": -282.9}, {"pair": "Fe–Fe", "distance_Å": 2.73, "neighbours": 1, "spins": "opposed", "J_meV": -248.9}, {"pair": "Fe–Fe", "distance_Å": 5.44, "neighbours": 2, "spins": "parallel", "J_meV": -18.1}, {"pair": "Fe–Fe", "distance_Å": 6.86, "neighbours": 4, "spins": "opposed", "J_meV": -1.1}, {"pair": "Fe–Fe", "distance_Å": 7.1, "neighbours": 2, "spins": "parallel", "J_meV": -2.4}]}, "ground_state": {"method": "r²SCAN+rVV10", "program": "dft", "energy_above_hull_meV_per_atom": 0, "magnetic_order": "antiferromagnetic"}, "notes_on_the_results": {"notes": ["In this calculation it is an insulator.", "All of one atom's couplings add up to: Fe +500 meV. In such a sum each counts as positive where it favours this order. The model fades them out between 7 and 14 Å, and each sum is of the faded ones, though the chief couplings are given whole. In the model, parallel spins lie 542 meV per spin above this order, with the structure held.", "Cooled in UppASD, the model ends in a spiral or canted state, 0.28 meV per spin below this order. That gain is 0.1% of the cooled state's energy. In that state the Fe–Fe pairs at 7.10 Å that are parallel in this order have a mean cosine of −0.50, and the Fe–Fe pairs at 7.61 Å that are opposed in this order have a mean cosine of +0.50.", "In a classical Monte Carlo (UppASD) the cooled state orders at 159 K, against 1940 K in mean field. Since that state isn't the collinear order that was calculated, only the mean-field figure, which is nearly the same for both, is given as a value. Its couplings of over a twentieth of the strongest join the spins only into chains. The Monte Carlo's figure then rests on what little holds the order together, and on the shape of the sample that was simulated, so it isn't given as a value. Whether and where the real crystal orders would also depend on quantum fluctuations and on the anisotropy, which is left out.", "The response is on a k-mesh of 135 points, with a smearing of 0.05 eV.", "For Cr, Mn, Fe and Ni, r²SCAN's couplings are usually too strong (judging by Alaei et al., arXiv:2504.15764). Classical spins order too low, which partly hides that in the temperature."]}, "run_times": {"this_property": ["r²SCAN single point (8 atoms, 72 k-points, spin-polarised, light settings): 13 s on 4 vCPUs (AMD EPYC).", "r²SCAN single point with exchange couplings (8 atoms, 135 k-points, spin-polarised): 55 s on 16 vCPUs (Intel Xeon).", "UppASD, classical Heisenberg Monte Carlo temperature scan with the model's ground state and spin waves (2 spins and 106 couplings per cell, supercells of some thousands of spins): 2.3 min on 2 vCPUs (Intel Xeon).", "Together these used 20 vCPU-minutes."]}}